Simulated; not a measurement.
{"film": "amorphous Ga–Zn oxide (Ga:Zn = 1:2)", "defect": "one added O", "series": "Added O atoms in amorphous Ga–Zn oxide (Ga:Zn = 1:2), from site to site", "method": "Plane-wave PAW DFT in our DFT code, at the one k-point (¼, ¼, ¼) and at the film's own fixed lattice. r²SCAN found the structures, with the middle of a smooth cutoff at 330 eV in the searches and then at 540 eV. HSE06, DD-PBE0 and HISS are single points at those structures, at 510 eV. DD-PBE0 has 1/ε∞ = 0.302 of exact exchange, by the film's calculated ε∞, and HISS is a double range-separated hybrid. An even number of electrons was relaxed without spin, and then tested for a lower magnetic state in r²SCAN, but in the hybrids only at a peroxide's saddles with a narrow gap. \"HSE06, relaxed\" is no single point, but has each structure converged again in HSE06. At each charge DFT relaxed starting structures about the site. Where a first round of those gave a form of the wanted sort, with an even number of electrons, a learned potential proposed more. The lowest form of that sort was taken, which needn't be the lowest in the cell. Where hops were searched, it then settled, step by step, into any lower minimum that it reaches with its charge kept, either over less than 0.2 eV or, if that minimum is no hop away, by a way no higher than its lowest hop. The film wasn't annealed about it. At −2 the added O is an oxide ion like the rest, and is taken to be the one that is left over when all O are matched to the perfect film's sites by the least movement. At 0 two O are bonded, as a peroxide. The first starts lay within about 3.5 Å of the chosen O, and were followed wherever they relaxed to. The charge −1, which has one hole within 4.2 Å of the added O, was searched from their forms. A single hole counts as trapped if two atoms have at least 0.45 of its spin in r²SCAN, by Hirshfeld's moments. r²SCAN tends to spread a hole, and to distort the film too little about it. It may find none where a hybrid would, and the hybrids' single points may bind one too weakly. That, or a missed form, would make the correlation energy U too low. So a hole was also relaxed in HSE06 directly, with the metals pushed back from one O near the defect, and the spin set there. It began from r²SCAN's lowest minimum, or from the form with no hole, and r²SCAN's starts may include its result. In \"HSE06, relaxed\", levels and comparisons between sites take the lower of the two forms, unless that hole went over 4.2 Å away. Where it's over 0.1 eV the lower, those comparisons leave out the other methods' values that involve this charge, as a film's means always do. They leave out those values in every method where HSE06's hole didn't stay at the defect, and r²SCAN's lies over 0.2 eV above one that spread or went elsewhere. A formation energy has the Fermi level at the same method's conduction edge, counts O from ½O₂ at rest, and has Kumagai and Oba's correction for a charge's images. A level (q/q′) is the Fermi level at which those charges' lowest forms tie. Unless they say otherwise, levels are counted from the same method's conduction edge in the perfect cell, with its atoms at rest, so a positive one is in the band. The valence edge is that cell's highest filled level, and a level under it means that the holes would rather be in the band. Two charges' forms may lie at different places, and what is calculated from both then includes the energy of that move. The edges are from a 2×2×2 mesh through Γ. Electrons that spread over more than a quarter of the atoms are the band's, and give no value. Atoms' charges and spins, lengths and harmonic wavenumbers are r²SCAN's, the last with all but the defect's own atoms held. A free energy adds the ideal gases, those atoms' modes and an O₂'s spin states, less the chosen O's three modes for each O of the film that those atoms include or replace, and no other change in the film's vibrations or edges. To see whether the glass itself had relaxed, each of r²SCAN's forms was undone and relaxed, which can miss a gain. A form one hop away wasn't, and may include one. It's the end of a hop that was recorded, and others may end lower. In, Ga and Zn count as bonded to O, F or N within 2.65, 2.35 and 2.5 Å, and to Cl within 0.35 more. Two anions are bonded within 2.1 Å, or 2.3 with Cl. A metal's count of O leaves out an added O₂. Its bond to O is broken or made if it passes that length by 0.15 Å on both sides. Coordinates are in Å from the middle of the defect's anions, or from the O that has most of a lone hole, as are a form's distances to the chosen site and to other forms. The film's change leaves out any atom that is added or taken out, with its bonds.", "film's_making": "The film is modelled by 7 cubic, periodic and stoichiometric cells of 156 atoms, with no surface and no hydrogen of their own. A learned potential cooled each from a melt, at 30 K/ps from 1,900 to 700 K, at no pressure. Most compositions were cooled more slowly, but those like this one then tend to crystallise. 1 more of this film's cells was dropped for beginning to crystallise. r²SCAN relaxed the cells to zero pressure, though a cube keeps a shear stress of about 1 GPa, and aged them: it put a vacancy (neutral, and +2) or a proton at each O, or a hydride beside each metal atom, relaxed, undid that and relaxed again, and kept any form that was over 0.04 eV lower with no O–O or metal–metal bond. A wider search can still find lower ones. A sputtered or ALD film isn't made so, and its structure may differ.", "known_errors": "At 30 sites of ten such defects in three compositions, r²SCAN's search was repeated with up to twice the starts and other random shakes. Of their 55 forms, 51 kept their energy within 0.05 eV. The other four differed by 0.3 to 0.5 eV (20 to 35% of r²SCAN's mean gap), two each way, so a search can miss a lower form. In cells four times as large, relaxed again in r²SCAN at the lower cutoff and with no new search, 55 formation energies moved by 0.13 eV, and 39 levels by 0.12 (root mean squares; both about 9% of that gap). Those of charged added O, of two holes and of two trapped electrons moved by up to 0.5. At the same structures, 16 r²SCAN levels differed in VASP by 0.04 eV, and 47 formation energies by 0.08 (root mean squares; 3 and 6% of that gap). From each method's conduction edge, 27 two-electron levels of added O, and of N, F or Cl in an O's place, lay on average 0.60 eV higher in r²SCAN than in the RPA with G₀W₀'s edge, and 0.42 higher in HSE06 (20 and 14% of G₀W₀'s gap). DD-PBE0's and HISS's differed from the RPA's by 2 and 4% of it (root mean squares).", "lab_check": "No energy or level of this defect in an amorphous film was compared with a measurement, so those and their trends with composition are unchecked. We found no sound measured energy of a peroxide of In, Ga or Zn. In crystals, the enthalpies of making Li₂O₂, SrO₂ and BaO₂ from their metals' oxides and O₂ were compared with measured ones, at 298 K and with r²SCAN's harmonic modes. HSE06's were too high by 0.29 eV for each added O (a root mean square; 49% of their size), which misses our bar of 0.2 eV, DD-PBE0's by 49%, HISS's by 41% and r²SCAN's by 27%. HSE06's changes between metals were off by 17% of the measured changes, within our bar of 50%. HSE06's gap of amorphous InGaZnO₄ is 21% under measured ones, and DD-PBE0's and HISS's are 8 to 9% over.", "cell": {"atoms": "Ga24 Zn48 O84", "side_Å": 12.56, "film's_density_g/cm³": 5.14}, "site": "cell 4, site 120, an O that was chosen at random, apart from its cell's others", "cell's_gap_eV": {"r²SCAN": 1.69, "HSE06": 2.92, "DD-PBE0": 4.14, "HISS": 3.82, "HSE06, relaxed": 2.95}, "calculated_static_permittivity_in_the_correction": 10.6, "charges": [{"charge": "0", "starting_structures": "51", "it_is": "a peroxide ion", "bonds": ["O–O at 1.498 Å"], "its_anions": [{"atom": "O", "its_metals_(and_how_many_O_each_has)": "Ga at 1.89 Å (4 O), Zn at 1.98 Å (4 O)", "Bader_charge_e": -0.74}, {"atom": "O", "its_metals_(and_how_many_O_each_has)": "Zn at 1.96 Å (4 O), Zn at 1.98 Å (4 O)", "Bader_charge_e": -0.67}], "from_the_chosen_site_Å": 2.79, "film's_change": {"furthest_move": "O by 0.75 Å", "move_over_0.5_Å": "3 O", "bonds_broken": "1 Ga–O and 1 Zn–O", "bonds_made": "2 Zn–O"}, "atoms_within_3.5_Å_xyz": "O 0.16 -0.34 0.65; O -0.15 0.34 -0.65; Zn 0.66 1.29 1.65; Zn -1.83 1.20 -0.10; Ga 1.60 -1.53 0.37; Zn -0.29 -1.04 -2.06; O 1.19 -2.17 -1.29; O -1.24 1.89 1.67; O -2.85 -0.31 0.80; O 1.94 2.22 0.47; O -2.02 -1.91 -1.64; O 2.99 -0.66 1.17; Ga -2.65 -1.97 0.09; Zn -2.24 0.42 2.47; O 0.58 -0.98 3.23; O -1.38 -3.00 0.98", "its_own_atoms'_wavenumbers_cm⁻¹": [842, 596, 489, 364, 323, 203], "formation_energy_eV": {"r²SCAN": 0.6, "HSE06": 0.76, "DD-PBE0": 0.72, "HISS": 0.57, "HSE06, relaxed": 0.75}, "to_add_for_a_free_energy_eV": {"against": "0.2 bar of O₂"}}, {"charge": "−1", "starting_structures": "17, of which 1 trapped their charge on other atoms and 9 spread the hole over many atoms", "its_anions": [{"atom": "O", "its_metals_(and_how_many_O_each_has)": "Ga at 1.95 Å (5 O), Zn at 2.02 Å (4 O), Zn at 2.22 Å (5 O)", "Bader_charge_e": -0.9, "spin": 0.65}], "atoms_with_at_least_0.1_of_the_hole's_spin": [{"atom": "O", "its_metals_(and_how_many_O_each_has)": "Ga at 1.95 Å (5 O), Zn at 2.02 Å (4 O), Zn at 2.22 Å (5 O)", "Bader_charge_e": -0.9, "spin": 0.65, "is_the_defect's_own_atom": true}, {"atom": "O", "its_metals_(and_how_many_O_each_has)": "Ga at 1.85 Å (4 O), Ga at 1.91 Å (4 O), Zn at 2.11 Å (4 O)", "Bader_charge_e": -1.22, "spin": 0.17, "from_the_first_Å": 2.46, "is_the_defect's_own_atom": false}], "from_the_chosen_site_Å": 4.86, "film's_change": {"furthest_move": "O by 1.41 Å", "move_over_0.5_Å": "6 O, 1 Ga and 1 Zn", "bonds_broken": "2 Ga–O and 4 Zn–O", "bonds_made": "3 Zn–O"}, "atoms_within_3.5_Å_xyz": "O 0.00 0.00 0.00; Ga -0.76 1.06 -1.45; Zn 1.97 -0.43 -0.15; Zn -0.53 -1.84 1.13; O -0.20 1.97 1.46; O -0.99 -0.60 -2.31; O 0.68 2.39 -1.19; Ga 1.39 2.36 0.58; O 1.65 -2.08 0.93; O -2.38 1.60 -0.68; O -2.33 -1.78 0.31; O 2.77 1.16 0.54; Zn 0.29 0.65 3.03; O 2.30 -0.94 -1.98; O -0.27 -1.24 2.97; Zn 0.71 -1.36 -2.90; Ga -1.87 2.62 0.80; O -0.17 -3.13 -1.14; Zn -2.40 -1.75 -1.61", "formation_energy_eV": {"r²SCAN": -0.6, "HSE06": -0.42, "DD-PBE0": -0.92, "HISS": -0.9, "HSE06, relaxed": -0.45}, "of_which_the_images'_correction_in_r²SCAN_eV": 0.15, "the_hole_as_it_relaxed_in_HSE06_directly,_with_that_method's_lengths_and_spins": {"its_anions": [{"atom": "O", "its_metals_(and_how_many_O_each_has)": "Ga at 1.97 Å (5 O), Zn at 2.05 Å (4 O), Zn at 2.30 Å (5 O)", "spin": 0.77}], "atoms_with_at_least_0.1_of_the_hole's_spin": [{"atom": "O", "its_metals_(and_how_many_O_each_has)": "Ga at 1.97 Å (5 O), Zn at 2.05 Å (4 O), Zn at 2.30 Å (5 O)", "spin": 0.77, "is_the_defect's_own_atom": true}, {"atom": "O", "its_metals_(and_how_many_O_each_has)": "Ga at 1.84 Å (4 O), Ga at 1.90 Å (4 O), Zn at 2.12 Å (4 O)", "spin": 0.14, "from_the_first_Å": 2.43, "is_the_defect's_own_atom": false}], "from_the_chosen_site_Å": 4.85, "from_the_other_charges'_forms_Å": {"0": 6.8, "−2": 3.3}, "film's_change": {"furthest_move": "O by 1.44 Å", "move_over_0.5_Å": "5 O, 1 Ga and 1 Zn", "bonds_broken": "2 Ga–O and 4 Zn–O", "bonds_made": "3 Zn–O"}, "formation_energy_eV": {"HSE06, relaxed": -0.45}}}, {"charge": "−2", "starting_structures": "39", "it_is": "an oxide ion", "its_anions": [{"atom": "O", "its_metals_(and_how_many_O_each_has)": "Zn at 1.94 Å (4 O), Ga at 1.94 Å (5 O), Zn at 1.98 Å (4 O), Zn at 2.27 Å (4 O)", "Bader_charge_e": -1.29}], "from_the_chosen_site_Å": 7.64, "film's_change": {"furthest_move": "O by 1.37 Å", "move_over_0.5_Å": "9 O, 2 Ga and 9 Zn", "bonds_broken": "4 Ga–O and 8 Zn–O", "bonds_made": "2 Ga–O and 8 Zn–O"}, "atoms_within_3.5_Å_xyz": "O 0.00 0.00 0.00; Zn 1.83 0.56 -0.31; Ga -1.71 0.91 0.14; Zn -1.00 -1.66 -0.39; Zn 0.68 -0.76 2.03; O -2.57 -0.78 0.40; O 2.32 -0.96 1.12; O -0.99 2.56 0.86; O -0.88 -0.02 2.80; O -2.29 1.11 -1.69; O -0.74 -1.96 -2.28; O 1.77 2.58 -0.37", "its_own_atoms'_wavenumbers_cm⁻¹": [592, 432, 274], "highest_filled_Kohn–Sham_level,_where_it's_over_the_valence_edge_and_lies_at_the_defect,_from_the_conduction_edge_eV": {"HISS": -3.09}, "formation_energy_eV": {"r²SCAN": -2.02, "HSE06": -2.27, "DD-PBE0": -3.3, "HISS": -3.22, "HSE06, relaxed": -2.3}, "of_which_the_images'_correction_in_r²SCAN_eV": 0.56, "to_add_for_a_free_energy_eV": {"against": "0.2 bar of O₂"}}], "between_the_charges'_forms_in_r²SCAN_Å": {"0 and −1": 6.8, "0 and −2": 8.9, "−1 and −2": 3.3}, "levels_from_the_conduction_edge_eV": {"(0/−2)": {"r²SCAN": -1.31, "HSE06": -1.52, "DD-PBE0": -2.01, "HISS": -1.9, "HSE06, relaxed": -1.52}, "(0/−1)": {"r²SCAN": -1.2, "HSE06": -1.18, "DD-PBE0": -1.65, "HISS": -1.48, "HSE06, relaxed": -1.19}, "(−1/−2)": {"r²SCAN": -1.42, "HSE06": -1.85, "DD-PBE0": -2.38, "HISS": -2.32, "HSE06, relaxed": -1.85}}, "those_levels_over_the_valence_edge_eV": {"(0/−2)": {"r²SCAN": 0.38, "HSE06": 1.4, "DD-PBE0": 2.13, "HISS": 1.92, "HSE06, relaxed": 1.42}, "(0/−1)": {"r²SCAN": 0.49, "HSE06": 1.73, "DD-PBE0": 2.49, "HISS": 2.34, "HSE06, relaxed": 1.75}, "(−1/−2)": {"r²SCAN": 0.27, "HSE06": 1.07, "DD-PBE0": 1.76, "HISS": 1.5, "HSE06, relaxed": 1.1}}, "correlation_energy_U,_the_second_electron's_level_less_the_first's_eV": {"r²SCAN": -0.22, "HSE06": -0.67, "DD-PBE0": -0.74, "HISS": -0.84, "HSE06, relaxed": -0.66}, "stablest_of_these_charges_at_the_conduction_edge,_before_any_hop": {"r²SCAN": "−2", "HSE06": "−2", "DD-PBE0": "−2", "HISS": "−2", "HSE06, relaxed": "−2"}, "those_methods_agree_on_it": true, "notes": ["At charge −2, this is the form into which it settled while its hops were searched, 0.30 eV under the first search's lowest in r²SCAN.", "At charge −2, the film doesn't go back once the defect is undone, but in r²SCAN stays 0.12 eV over where it began.", "At charge −1, r²SCAN's search also reached a form that is 0.24 eV lower, but isn't counted, as it spreads its hole over many atoms."], "note_on_the_runs": "A run of rough relaxations has up to four, with the time of all and the steps of the longest.", "run_times": ["rough r²SCAN relaxations of a search, in our DFT code, 49 runs (156 to 157 atoms): 64 to 1,511 s each on 4 vCPUs (AMD EPYC, Intel Xeon).", "relaxations with a learned potential, and not DFT, 2 runs (157 atoms): 6 to 8 s each on one shared H100.", "r²SCAN relaxation and single point, in our DFT code, 8 runs (156 to 157 atoms): 131 to 793 s each on 8 vCPUs (AMD EPYC, Intel Xeon).", "single points in HSE06, DD-PBE0, HISS, with the search for lower states, in our DFT code, 5 runs (156 to 157 atoms): 37 to 89 s each on one H100.", "HSE06 relaxation and single point, in our DFT code, 7 runs (156 to 157 atoms): 20 to 45 s each on one H100.", "r²SCAN force constants by finite differences, in our DFT code, 4 runs (156 to 157 atoms): 165 to 734 s each on 8 vCPUs (AMD EPYC, Intel Xeon).", "the molecule O₂ in each method, in our DFT code (2 atoms): 43 s on one H200.", "single points in r²SCAN, HSE06, DD-PBE0, HISS, with the search for lower states, in our DFT code (156 atoms): 116 s on one H100.", "single points in HSE06, with the search for lower states, in our DFT code (156 atoms): 33 s on one H100."]}